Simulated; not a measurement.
{"formula": "Ba2BiSbO6", "space_group": "R-3", "property": "point defect", "of": {"defect": "N on O's site"}, "method": {"name": "DD-RSH-CAM supercell at one k-point, with the atoms held where r²SCAN left them after a search in PBEsol, and corrected for its size", "program": "VASP 6.6.1, with our DFT code for the band gap and the permittivities, and pydefect 0.10.1 for the correction", "known_error": "Four deep acceptors' levels were 0.4 to 1.2 eV deeper than measured."}, "notes": ["Charges from +3 to −1 were calculated, in a supercell of 60 atoms whose images lie 10.4 Å apart. There, at one mean-value k-point, away from Γ, VASP relaxed 16 defect structures with PBEsol, and then, with r²SCAN, the best at each charge that the defect held. A relaxation stops, often at its first step in the second functional, once it is predicted to gain under 4 meV more in the first or 8 meV in the second, and that gain is counted. One that runs out of steps may have up to 50 meV left. The size correction (after Kumagai and Oba) uses a static permittivity of 29 to 35 by axis.", "VASP then ran DD-RSH-CAM on six of the defect's structures and on the perfect cell, with the atoms held. Those are the states that were stable in r²SCAN or might become so, and the hybrid hasn't tested any other charge. The valence-band top is the perfect cell's highest level, moved by r²SCAN's step from its k-point to the true top, and the gap of 3.5 eV is DD-RSH-CAM's by our DFT code. These values leave out spin–orbit coupling, which narrows the ground state's gap by 0.27 eV. DD-RSH-CAM's share of exact exchange falls from 100% at short range to 20% at long range, which is the inverse of the crystal's electronic permittivity, and is half way between at 0.4 Å.", "Only the nearest neighbours are listed, so longer bonds may be left out.", "In our tests on nine oxides of Zn, Cd or main-group metals, DD-RSH-CAM's gap was always wider than the measured one, by 0.7 eV on average. So this gap may be too wide, and levels may lie nearer one edge or both than is given.", "The remaining notes are on the crystal's structure and ground state.", "With spin–orbit coupling a gap in r²SCAN is usually too narrow, so it needn't be nearer the real one than the gap without."], "caution": "Some of these results are doubtful; see the notes after them.", "structure": {"cell": {"a": 6.08, "c": 14.73}, "sites": [["Ba", "6c", 0, 0, 0.251], ["Bi", "3a", 0, 0, 0], ["Sb", "3b", 0, 0, 0.5], ["O", "18f", 0.027, 0.4679, 0.2448]], "relaxed_in": "r²SCAN", "starting_structure": "a measured one from the Crystallography Open Database"}, "values": {"host_band_gap_eV": 3.54, "stable_charges": null, "transition_levels": [{"charges": "+3/+2", "above_valence_band_eV": 0.15, "below_conduction_band_eV": 3.39}, {"charges": "+2/0", "above_valence_band_eV": null, "below_conduction_band_eV": null}, {"charges": "0/-1", "above_valence_band_eV": 1.02, "below_conduction_band_eV": 2.52}]}, "ground_state": {"method": "r²SCAN", "program": "our DFT code", "energy_above_hull_meV_per_atom": 0, "magnetic_order": "none"}, "notes_on_the_results": {"notes": ["The study in r²SCAN has these doubts. The energy at a charge of +3 turns on whether one of its orbitals shifts with a band edge from r²SCAN to HSE06, so neither that nor its levels are settled. The closed shell at a charge of +1 came out unstable beside a stable open one, from whose structure it wasn't started. So a lower form or spin of it may have been missed, and its energy and levels aren't settled. Whether a charge more positive than +1 is stable isn't known, since that turns on an energy that this method can't give. The hybrid ran only on its structures, so a level beside a charge of +1 isn't settled here either.", "As the Fermi level rises through the gap, the defect's charge seems to go from +3 to +2, then 0, then −1. (+3/+2) lies 0.15 eV above the valence-band top and 3.39 eV below the conduction-band bottom. (+2/0) isn't settled, and came out 0.98 eV above the valence-band top and 2.56 eV below the conduction-band bottom. It takes more than one electron at once (negative U), and there the charge +1 lies 0.23 eV higher. (0/−1) lies 1.02 eV above the valence-band top and 2.52 eV below the conduction-band bottom.", "Counting from the valence-band top, the study from r²SCAN's energies, in HSE06's gap of 2.9 eV, has (+3/0) at 0.28 eV; (0/−1) at 0.77 eV. That puts (+3/0) 2.58 eV and (0/−1) 2.10 eV below HSE06's conduction-band bottom. Not all of that study's levels are settled.", "At a charge of −1, it has 1 Sb at 2.00 Å, 1 Bi at 2.16 Å and 1 Ba at 2.81 Å, where O had 1 Sb at 2.00 Å, 1 Bi at 2.32 Å and 1 Ba at 2.77 Å. At a charge of 0, with one unpaired electron and 61% of the atoms' spin on one N, it has 1 Sb at 2.05 Å, 1 Bi at 2.22 Å and 2 Ba at 2.73 to 2.94 Å, where O had 1 Sb at 2.00 Å, 1 Bi at 2.32 Å and 2 Ba at 2.77 to 3.07 Å. At a charge of +2, with one unpaired electron and 68% of the atoms' spin on one N, it has 1 O at 1.43 Å and 1 Sb at 2.09 Å, where O had 1 Sb at 2.00 Å, 1 Bi at 2.32 Å and 1 Ba at 2.77 Å (of which 1 Ba is now 3.11 Å away and 1 Bi is now 2.59 Å away), and lies 0.6 Å off the site, and one O atom has moved 1.0 Å towards the defect's site. At a charge of +3, it has 1 O at 1.44 Å, 1 Sb at 2.20 Å, 1 Bi at 2.31 Å and 1 Ba at 2.91 Å, where O had 1 Sb at 2.00 Å, 1 Bi at 2.32 Å and 1 Ba at 2.77 Å, and lies 0.4 Å off the site, and one O atom has moved 1.3 Å towards the defect's site.", "At a charge of +2, DD-RSH-CAM leaves a force of 1.2 eV/Å, net of any in the perfect cell, on an atom, so that state might gain up to some tenths of an eV by relaxing.", "That near the valence-band top, and at so high a charge, (+3/+2) may not lie in the gap at all, given the error of the correction for the cell's size.", "The remaining notes are on the crystal's structure and ground state.", "Without spin–orbit coupling, a wide gap in r²SCAN of an oxide of Bi is typically within about 10% of the measured edge of absorption."]}, "run_times": {"this_property": ["Our DFT code, r²SCAN DFPT permittivity and Born charges with their ground state (10 atoms, 4×4×4 k-mesh, further k-points of its own for the field's response): 25 s on 16 vCPUs (AMD EPYC).", "Our DFT code, RPA@r²SCAN dielectric matrix at one q-point with its ground state (10 atoms, 4 k-points, 656 empty bands, 150 eV screening cutoff): 10 s on 16 vCPUs (AMD EPYC).", "Our DFT code, DD-RSH-CAM single point (10 atoms, 4×4×4 k-mesh): 32 s on 16 vCPUs (AMD EPYC).", "Our DFT code, DD-RSH-CAM's screened stand-in single point with band energies (10 atoms, 4×4×4 k-mesh, bands at 2 k-points): 50 s on 16 vCPUs (AMD EPYC).", "Our DFT code, r²SCAN single point (10 atoms, 4×4×4 k-mesh): 6 s on 4 vCPUs (AMD EPYC).", "Our DFT code, HSE06 single point with band energies (10 atoms, 4×4×4 k-mesh, bands at 2 k-points): 34 s on 16 vCPUs (AMD EPYC).", "Our DFT code, r²SCAN single point with band energies (10 atoms, 5×5×5 k-mesh, bands at 4 k-points): 9 s on 4 vCPUs (AMD EPYC).", "Our DFT code, r²SCAN DFPT Γ-point phonons, permittivity and Born charges with their ground state (10 atoms, 4×4×4 k-mesh, further k-points of its own for the field's response): 26 s on 16 vCPUs (AMD EPYC).", "pydefect, finite-size charge corrections, 24 runs: 2 to 3 s each on 4 vCPUs, summing to 52 s.", "Its runs, timed or not, include those on the perfect crystal, and the semilocal search for the defect's structures."]}}